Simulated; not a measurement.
{"formula": "Mg5RhAu2In2", "space_group": "P4/mbm", "property": "Mössbauer parameters", "of": {"nucleus": "197Au"}, "method": {"name": "r²SCAN", "program": "dft", "known_error": "Those of linear gold(I) were 11 to 38% too small, and those of square-planar gold(III) up to 1.9 mm/s off, most of all where the measured one is near zero."}, "notes": ["Spin–orbit coupling is left out, which can move the gradients at and beside Au and In. In our tests it moved some heavy elements' by next to nothing, and Bi's in Bi₂Se₃ by over half.", "The line was fitted to shifts from −1.47 to +2.45 mm/s, so one outside that range may be further off."], "structure": {"cell": {"a": 11.227, "c": 3.167}, "sites": [["Mg", "2c", 0, 0.5, 0.5], ["Mg", "8j", 0.046, 0.1857, 0.5], ["Rh", "2a", 0, 0, 0], ["Au", "4g", 0.3617, 0.8617, 0], ["In", "4g", 0.1785, 0.6785, 0]], "relaxed_in": "r²SCAN", "starting_structure": "a calculated one from the Alexandria database"}, "values": {"sites": {"Au": {"isomer_shift_mm_per_s": null, "quadrupole_splitting_mm_per_s": 0.97, "Vzz_1e21_V_per_m2": 8.63, "asymmetry": 0.59, "Vzz_axis": "at right angles to c"}}}, "ground_state": {"method": "r²SCAN", "program": "dft", "energy_above_hull_meV_per_atom": 94, "magnetic_order": "none"}, "notes_on_the_results": {"notes": ["The parameters are for atoms at rest. Velocities are for the γ ray of 77.3 keV. The splitting has the sign of eQVzz, for the ground level's tabulated quadrupole moment Q of +547 mb (Stone, IAEA, INDC(NDS)-0833, 2021).", "At Au the isomer shift comes out as +5.62 mm/s.", "By Löwdin's projections in the DFT code, Au's d orbitals hold 9.80 electrons, and dxy + dx²−y² − (dxz + dyz)/2 − dz² is −0.01, with z along the axis of Vzz. These counts move charge from anions to cations, so they compare only between sites with like neighbours, and to about 0.03 electron. A positive imbalance makes Vzz more positive, but uneven p orbitals, which aren't counted, often outweigh it.", "The isomer shift is against a source in Pt, from the density at the nucleus by a straight line that is fitted to the measured shifts of 12 sites. It misses those by nearly a fifth of their range, so the shift isn't given as a value."]}, "run_times": {"this_property": ["r²SCAN single point with electric field gradients (20 atoms, 500 k-points): 86 s on 4 vCPUs (Intel Xeon).", "r²SCAN single point with electric field gradients on a coarser k-mesh as a check (20 atoms, 256 k-points): 49 s on 4 vCPUs (Intel Xeon).", "r²SCAN single point (20 atoms, 256 k-points): 28 s on 16 vCPUs (Intel Xeon).", "Together these used 16 vCPU-minutes."]}}